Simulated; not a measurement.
{"formula": "Y2HfTaN4", "space_group": "P2/m", "property": "plasma frequency and Fermi velocity", "method": {"name": "r²SCAN", "program": "The DFT code and BoltzTraP2 26.3.1", "known_error": "In our tests on 28 metals, its plasma frequencies missed the measured ones by 13% in the median and were mostly too high, most of all in the magnets Fe and FeSn, at 1.7 and 2.6 times the measured."}, "notes": ["BoltzTraP2 interpolated the bands from 4054 irreducible k-points. The sums over the Fermi surface are at 300 K, without spin–orbit coupling. The plasma frequency is Drude's, unscreened. All electrons are taken to have one mean free path λ, which isn't calculated. Correlations that make electrons heavier are left out."], "values": {"plasma_frequency_eV": 5.62, "rms_fermi_velocity_1e5_m_per_s": 7.48, "resistivity_times_mean_free_path_1e-16_ohm_m2": 12.2, "lowest_plasma_frequency_eV": 5.29, "highest_plasma_frequency_eV": 5.8, "resistivity_times_mean_free_path_along_best_axis_1e-16_ohm_m2": 11.5, "resistivity_times_mean_free_path_along_worst_axis_1e-16_ohm_m2": 13.6}, "structure": {"cell": {"a": 5.651, "b": 3.261, "c": 5.744, "beta": 109.15}, "sites": [["Y", "1a", 0, 0, 0], ["Y", "1e", 0.5, 0.5, 0], ["Hf", "1f", 0, 0.5, 0.5], ["Ta", "1g", 0.5, 0, 0.5], ["N", "2m", 0.2444, 0, 0.7232], ["N", "2n", 0.2623, 0.5, 0.2777]], "relaxed_in": "r²SCAN", "starting_structure": "a calculated one from the Alexandria database"}, "ground_state": {"method": "r²SCAN", "program": "dft", "energy_above_hull_meV_per_atom": 66, "magnetic_order": "none"}, "notes_on_the_results": {"notes": ["The plasma frequency is 5.80 eV at 6° from [10−1], 5.76 along b and 5.29 at 7° from [101], with a root mean square of 5.62. On their own k-mesh, these sums have 0.27 states per eV and atom at the Fermi level.", "The resistivity times λ is 11.5 × 10⁻¹⁶ Ω m² at 4° from [10−1], 11.8 along b and 13.6 at 5° from [101], with a harmonic mean of 12.2."]}, "run_times": {"this_property": ["r²SCAN single point with band energies, 8 runs (8 atoms, 420 k-points): from 7 s (bands at 200 k-points) to 24 s (bands at 2,027 k-points) on 16 vCPUs (AMD EPYC), summing to 1.8 min.", "BoltzTraP2, band interpolation and Boltzmann transport, 3 runs (8 atoms, 4 bands): from 10 s (200 irreducible k-points) to 20 s (1,456 irreducible k-points) on 4 vCPUs (AMD EPYC), summing to 41 s.", "BoltzTraP2, band interpolation and Boltzmann transport (8 atoms, 4 bands, 4,054 irreducible k-points): 2.2 min on 32 vCPUs (AMD EPYC).", "Together these used 1.7 vCPU-hours."]}}